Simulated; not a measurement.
{"formula": "SrAgGe2", "space_group": "P2_1/m", "property": "optical response and colour of a metal", "method": {"name": "r²SCAN", "program": "dft", "known_error": "In our tests on 21 metals, its reflectance near 633 nm missed the measured one by 4 percentage points in the median, but by 19 to 28 in copper, TiN and AuAl₂, and in an earlier test by 38 in VN."}, "notes": ["The spectrum is that of independent particles, without local fields or spin–orbit coupling. The free electrons' damping isn't calculated, but taken as 0.1 eV. The transitions between bands are smeared by 0.1 eV, and their lifetimes, which would smooth peaks and dips, are left out.", "A reflectance is a flat surface's at normal incidence, and the colour is that of its mirror reflection in daylight. They and ε are means over polarisations. The film is free-standing and has that mean ε, and the sunlight is AM1.5G. The sphere is far smaller than the wavelength, and a value for a range is a mean over photon energy. The dip is the lowest clear local minimum from 390 to 750 nm, and its place is only rough.", "r²SCAN puts the filled d bands of Ag too high, so any transitions from them begin too low, in a true metal by some tenths of an eV.", "The lowest plasmon is taken as the first energy at which ε₁ rises through zero with an ε₂ under 2, or under 5 if that zero is sharp. The strongest peak of energy loss can lie far higher. Over 8 eV ε₁ often grazes zero, so the plasmon can be many eV wide, and another zero could have counted. Its energy hasn't been tested against measurement."], "structure": {"cell": {"a": 4.704, "b": 4.078, "c": 9.768, "beta": 99.35}, "sites": [["Sr", "2e", 0.0692, 0.25, 0.1967], ["Ag", "2e", 0.4, 0.25, 0.6581], ["Ge", "2e", 0.4558, 0.25, 0.9268], ["Ge", "2e", 0.8386, 0.25, 0.518]], "relaxed_in": "r²SCAN", "starting_structure": "a calculated one from the Alexandria database"}, "values": {"unscreened_plasma_energy_of_free_electrons_eV": 3.33, "least_unscreened_plasma_energy_over_polarisations_eV": 2.0, "polarisation_of_plasmon_and_onset": "in the direction in which the crystal conducts best", "lowest_plasmon_eV": 12.64, "interband_onset_eV": null, "reflectance_percent": {"450 nm": 49, "550 nm": 44, "633 nm": 40, "650 nm": 40}, "permittivity_at_633_nm": {"ε1": 8.9, "ε2": 13}, "dip_in_reflectance": {"wavelength_nm": 650, "reflectance_percent": 40}, "interband_ε2": {"0.5 eV": 10, "0.75 eV": 11, "1 eV": 18, "1.25 eV": 17, "1.5 eV": 16, "2 eV": 13, "3 eV": 17, "5 eV": 7.1}, "colour_CIELAB": {"L*": 72, "a*": -2, "b*": -5, "C*": 5}, "sunlight_absorbed_by_an_opaque_piece_percent": 53, "daylight_through_a_10_nm_film_percent": 27, "width_of_hyperbolic_range_eV": 0.14, "absorption_of_a_small_sphere_in_water_um2_per_um3": {"400 to 700 nm": 12, "700 to 1350 nm": 6.1}, "mean_interband_ε2_from_800_to_2500_nm": 15}, "ground_state": {"method": "r²SCAN", "program": "dft", "energy_above_hull_meV_per_atom": 41, "magnetic_order": "none"}, "notes_on_the_results": {"notes": ["The free electrons' plasma energy is 3.33 eV (4.6 along b, 2.9 at 26° from a and 2.0 at 36° from c). The plasmon is given for light polarised in the direction in which the crystal conducts best. That polarisation's ε₁ first rises through zero at 0.91 eV, but with an ε₂ of 11 that is too damped to count as a plasmon. The lowest zero that is sharp, or has little loss, is the plasmon at 12.64 eV.", "Up to 8 eV, the mean ε₂ of the transitions between bands has local peaks of 18 at 1.4 eV and 19 at 2.5 eV. For light polarised in the direction in which the crystal conducts best, the ε₂ of the transitions between bands is already over 1 at 0.3 eV, the lowest energy that is looked at, so no onset is given. A clear window, in which it stays under 1 just above the plasmon, is looked for only where the plasmon lies under 5 eV.", "At 633 nm, depending on the polarisation, the reflectance runs from 36 to 43%, a contrast of 6 points by the unrounded values.", "The absorption of a small sphere of it in water has no strong, clear peak between 0.5 and 5 eV, but rises to 77 μm² per μm³ by 5 eV. The sphere's plasmon needs ε₁ near −3.5 and a small ε₂.", "From 0.65 eV to 0.79 eV the crystal is hyperbolic: ε₁ is negative for one polarisation and positive for another, and in both larger in size than ε₂. The loss matters least at 0.74 eV, where ε is −16 + 9.8i along b and 14 + 9.4i at 24° from a. Its lower end is set by the positive ε₁, and just beyond it ε is 8.3 + 8.3i at 3° from a. Its upper end is set by the negative ε₁, and just beyond it ε is −8.9 + 9.5i along b.", "The remaining notes are on the crystal's structure and ground state.", "Another structure of this formula, one from Alexandria in space group Pnma, lies 20 meV per atom below the crystal."]}, "run_times": {"this_property": ["r²SCAN single point with independent-particle optics (8 atoms, 324 k-points, 162-point k-mesh for the optics, 121 bands, k·p interpolation between the k-points): 2.4 min on 4 vCPUs (Intel Xeon)."]}}